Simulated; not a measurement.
{"formula": "La4NiGa3", "space_group": "Pmm2", "property": "relaxed structure and formation energy", "method": {"name": "r²SCAN", "program": "dft", "known_error": "On alloys and other crystals with few anions or none in our tests, it missed measured formation enthalpies by 0.05 eV per atom and volumes by 1.5% on average. Its competing phases and elements may have used one too. Put on one zero, their energies agreed within 0.13 meV per atom in nine of ten, but about one magnetic run in fifty ended in another state."}, "notes": ["A learned potential took the relaxation's first steps, and DFT finished it. No distortion of lower symmetry was looked for, except any that an order of spins or orbitals brings, so the crystal may be unstable against one.", "The hull is built from a list of measured and predicted phases of these elements, in the same method. Most of those were relaxed by a learned potential and then loosely by DFT, which in a few left the potential's cell as it was.", "In our tests the cohesive energies of 22 transition metals missed by 0.4 eV per atom on average, and a compound carries its elements' errors in proportion.", "The states at the Fermi level are averaged over about 0.1 eV.", "A label such as La1 counts that element's sites, in the structure's order.", "The formation energy is relative to double hcp La, ferromagnetic fcc Ni and α-Ga.", "Our list of phases has no other structure of this formula, so none was compared."], "structure": {"cell": {"a": 4.316, "b": 4.599, "c": 10.657}, "sites": [["La", "1a", 0, 0, 0], ["La", "1b", 0, 0.5, 0.4509], ["La", "1c", 0.5, 0, 0.6876], ["La", "1d", 0.5, 0.5, 0.1871], ["Ni", "1a", 0, 0, 0.2681], ["Ga", "1b", 0, 0.5, 0.7618], ["Ga", "1c", 0.5, 0, 0.3818], ["Ga", "1d", 0.5, 0.5, 0.901]], "relaxed_in": "r²SCAN", "before_relaxation": {"source": "a calculated one from the Alexandria database", "space_group": "Pmm2", "cell": {"a": 4.339, "b": 4.531, "c": 10.809}, "sites": [["La", "1a", 0, 0, 0], ["La", "1b", 0, 0.5, 0.457], ["La", "1c", 0.5, 0, 0.6885], ["La", "1d", 0.5, 0.5, 0.1889], ["Ni", "1a", 0, 0, 0.2695], ["Ga", "1b", 0, 0.5, 0.7631], ["Ga", "1c", 0.5, 0, 0.3874], ["Ga", "1d", 0.5, 0.5, 0.9047]]}}, "values": {"formation_energy_eV_per_atom": -0.556, "energy_above_hull_meV_per_atom": 40, "cohesive_energy_eV_per_atom": 4.17, "band_gap_eV": 0.0, "states_at_fermi_level_per_eV_per_atom": 0.87, "unenhanced_sommerfeld_coefficient_mJ_per_K2_per_mol_of_atoms": 2.05, "density_g_per_cm3": 6.46, "volume_Å3_per_atom": 26.45, "magnetic_order": "none", "dimensions_of_bonding": 3, "is_polar": true, "nearest_neighbours_Å": {"Ni–Ga": 2.47, "Ga–Ga": 2.62, "La–Ni": 2.86, "La–Ga": 3.05}, "neighbours": {"La1": "1 Ni at 2.86 Å, 6 Ga (4 at 3.33 and 2 at 3.42 Å) and 6 La (4 at 3.73 and 2 at 3.97 Å)", "La2": "2 Ni at 3.01 Å, 5 Ga (4 at 3.24 and 1 at 3.31 Å) and 6 La (2 at 3.54 and 4 at 4.04 Å)", "La3": "7 Ga (2 at 3.23, 4 at 3.25 and 1 at 3.26 Å) and 6 La (2 at 3.97 and 4 at 4.04 Å)", "La4": "3 Ga (1 at 3.05 and 2 at 3.10 Å), 4 Ni at 3.27 Å and 6 La (2 at 3.54 and 4 at 3.73 Å)", "Ni": "2 Ga at 2.47 Å (121° apart) and 7 La (1 at 2.86, 2 at 3.01 and 4 at 3.27 Å)", "Ga1 and Ga3": "2 Ga at 2.62 Å (111° apart) and 7 La at 3.05 to 3.42 Å", "Ga2": "2 Ni at 2.47 Å (121° apart) and 7 La (2 at 3.10, 4 at 3.24 and 1 at 3.26 Å)"}, "lowest_mixture_of_other_formulas": [{"formula": "La5Ga3", "space_group": "P4/ncc", "share_of_atoms": 0.5, "formation_energy_eV_per_atom": -0.557, "structure_is_from": "the Materials Project"}, {"formula": "LaNiGa", "space_group": "P2_1/c", "share_of_atoms": 0.375, "formation_energy_eV_per_atom": -0.615, "structure_is_from": "the Materials Project"}, {"formula": "LaGa", "space_group": "Cmcm", "share_of_atoms": 0.125, "formation_energy_eV_per_atom": -0.69, "structure_is_from": "the Materials Project"}], "energy_above_that_mixture_meV_per_atom": 40}, "notes_on_the_results": {"notes": ["The relaxed crystal is itself among the listed phases, one from Alexandria.", "No lower state came from starting with parallel or opposed spins."]}, "run_times": {"relaxation_and_ground_state": ["The learned potential PET-OMat, first guess at the structure, which DFT may not use (8 atoms): 8 s on 4 vCPUs (AMD EPYC).", "r²SCAN single point, 18 runs: from 11 s (8 atoms, 192 k-points, light settings) to 7.3 min (16 atoms, 84 k-points, spin-polarised, light settings) on 4 vCPUs, summing to 21 min.", "r²SCAN single point (16 atoms, 96 k-points, spin-polarised, light settings): 4 s on one H100 GPU.", "r²SCAN relaxation (8 atoms, 192 k-points, 6 steps): 3.4 min on 4 vCPUs (AMD EPYC 7R43).", "r²SCAN single point with band energies (8 atoms, 210 k-points, bands at 219 k-points): 42 s on 4 vCPUs (AMD EPYC 9R45).", "Together these used 1.7 vCPU-hours and 4 s of an H100."]}}